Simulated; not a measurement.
{"formula": "LaRuSi", "space_group": "P4/nmm", "property": "relaxed structure and formation energy", "method": {"name": "r²SCAN", "program": "dft", "known_error": "On alloys and other crystals with few anions or none in our tests, it missed measured formation enthalpies by 0.05 eV per atom and volumes by 1.5% on average."}, "notes": ["A learned potential took the relaxation's first steps, and DFT finished it. No distortion of lower symmetry was looked for, except any that an order of spins or orbitals brings, so the crystal may be unstable against one.", "The hull is built from a list of measured and predicted phases of these elements, in the same method. Most of those were relaxed by a learned potential and then loosely by DFT, which in a few left the potential's cell as it was.", "In our tests the cohesive energies of 22 transition metals missed by 0.4 eV per atom on average, and a compound carries its elements' errors in proportion.", "The states at the Fermi level are averaged over about 0.1 eV.", "The formation energy is relative to double hcp La, hcp Ru and diamond Si."], "structure": {"origin_choice": 2, "cell": {"a": 4.247, "c": 7.191}, "sites": [["La", "2c", 0.25, 0.25, 0.3132], ["Ru", "2a", 0.75, 0.25, 0], ["Si", "2c", 0.25, 0.25, 0.8373]], "relaxed_in": "r²SCAN", "before_relaxation": {"source": "a measured one from the Crystallography Open Database", "space_group": "P4/nmm", "origin_choice": 2, "cell": {"a": 4.211, "c": 7.078}, "sites": [["La", "2c", 0.25, 0.25, 0.321], ["Ru", "2a", 0.75, 0.25, 0], ["Si", "2c", 0.25, 0.25, 0.825]]}}, "values": {"formation_energy_eV_per_atom": -0.846, "energy_above_hull_meV_per_atom": 0, "cohesive_energy_eV_per_atom": 5.81, "band_gap_eV": 0.0, "states_at_fermi_level_per_eV_per_atom": 0.73, "unenhanced_sommerfeld_coefficient_mJ_per_K2_per_mol_of_atoms": 1.73, "density_g_per_cm3": 6.86, "volume_Å3_per_atom": 21.61, "magnetic_order": "none", "dimensions_of_bonding": 3, "is_polar": false, "nearest_neighbours_Å": {"Ru–Si": 2.42, "La–Ru": 3.1}, "neighbours": {"La": "4 Ru at 3.10 Å, 6 Si (4 at 3.19, 1 at 3.42 and 1 at 3.77 Å) and 4 La at 4.03 Å", "Ru": "4 Si at 2.42 Å, 4 Ru at 3.00 Å and 4 La at 3.10 Å", "Si": "4 Ru at 2.42 Å and 6 La (4 at 3.19, 1 at 3.42 and 1 at 3.77 Å)"}, "shortest_distances_of_other_pairs_Å": {"Si–Si": 3.81}, "lowest_mixture_of_other_formulas": [{"formula": "LaRu2Si2", "space_group": "I4/mmm", "share_of_atoms": 0.694, "formation_energy_eV_per_atom": -0.944, "structure_is_from": "the Materials Project"}, {"formula": "La5RuSi2", "space_group": "Pbam", "share_of_atoms": 0.222, "formation_energy_eV_per_atom": -0.595, "structure_is_by_analogy": true}, {"formula": "La2Ru", "space_group": "Pnma", "share_of_atoms": 0.083, "formation_energy_eV_per_atom": -0.319, "structure_is_from": "OQMD"}], "energy_above_that_mixture_meV_per_atom": -32}, "measured": ["Measured at an unlisted temperature: a = 4.211 Å and c = 7.078 Å (Welter et al., Journal of Alloys and Compounds 202, 165, 1993; COD 1536459). The relaxed volume is 3.3% larger. In the measured cell, the relaxed fractional coordinates put every atom within 0.09 Å of its measured place.", "Measurements find no magnetic order, by magnetic measurements (a Pauli paramagnet; quoted by Gupta et al., arXiv:1411.4391, 2014).", "Measured: volume 20.92 Å³/atom (diffraction)."], "notes_on_the_results": {"notes": ["Learned potentials relaxed some other structures of this formula and put them higher, and DFT didn't calculate them. The nearest is in space group Pnma, and is estimated to lie about 100 meV per atom higher.", "The relaxed crystal is itself among the listed phases, one from the Materials Project, and the Materials Project or the COD lists a sample in its space group.", "No lower state came from starting with parallel or opposed spins."]}, "run_times": {"relaxation_and_ground_state": ["r²SCAN single point, 11 runs: from 4 s (6 atoms, 288 k-points, light settings) to 49 s (12 atoms, 147 k-points, spin-polarised, light settings) on 4 vCPUs, summing to 4.1 min.", "r²SCAN single point (12 atoms, 144 k-points, spin-polarised, light settings): 35 s on 16 vCPUs (AMD EPYC).", "r²SCAN relaxation (6 atoms, 294 k-points, 7 steps): 56 s on 4 vCPUs (Intel Xeon).", "r²SCAN single point with band energies (6 atoms, 384 k-points, bands at 160 k-points): 17 s on 4 vCPUs (Intel Xeon).", "Together these used 31 vCPU-minutes."]}}